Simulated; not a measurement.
{"title": "A matched pair for the selective deposition of Ru: Ru(EtCp)₂, with hexyne as the inhibitor, on oxidised Mo and on SiOCH", "precursor": "Ru(EtCp)₂ [bis(ethylcyclopentadienyl)ruthenium]", "inhibitor": "hexyne [3-hexyne]", "co-reactant": "H₂ [hydrogen]", "series": ["Selective deposition: Ru(EtCp)₂ [bis(ethylcyclopentadienyl)ruthenium], after hexyne [3-hexyne], on two surfaces. The first is each member in turn, and the second is methylated amorphous SiO₂ (a model of SiOCH), with 2.8 Si–CH₃ and 1.4 OH per nm²", "Selective deposition: Ru(EtCp)₂ [bis(ethylcyclopentadienyl)ruthenium], after each inhibitor, on two surfaces. The first is amorphous MoO₃ with 4.1 OH per nm² (a model of molybdenum's native oxide), and the second is methylated amorphous SiO₂ (a model of SiOCH), with 2.8 Si–CH₃ and 1.4 OH per nm²"], "method": "Plane-wave PAW DFT, on periodic slabs. Learned potentials quenched any glass and proposed the poses and paths, and r²SCAN+rVV10 refined the lowest, so it gives the structures, bond lengths and charges. The other functionals' energies are single points on those structures, with hybrids only where the slab has a gap. A lower pose or path may exist, and only a few sorts of first reaction were searched. On a layer those were up to three sorts at what is left of the surface, and one attack on the inhibitor.", "known_errors": "Such calculations failed our test of whether they predict a measured selectivity. A kinetic rule, which we fixed beforehand, turned their energies into a call of growth on one surface, on the other, or with no selectivity. It was right for 22 of 50 published cases (44%), where always saying “no selectivity” is right for 25. Of the 25 selective cases it got 6 and had 3 backwards, and it called 9 of the other 25 selective. Where all the functionals agreed it was right for 19 of 38. On 24 further cases it got 11, as does that same guess. This tests the slabs, the energies and that rule together, and says nothing of any one energy's accuracy. The simpler comparisons of rates that are given here weren't tested themselves, and neither they nor the methods' agreement should be read as a forecast of whether or where a film grows. Each surface is one small, ideal patch, which is taken to stay as it is. A rate is that of the most reactive site that was found, however scarce, so a face with few such sites can seem as reactive as one with many. Steps, grain boundaries, dirt, later reactions, the precursor's decomposition in the gas and the growth of nuclei are left out, so a ratio of first steps' rates isn't a film's selectivity. This method's transition states missed our check against measurements: r²SCAN+rVV10 put 18 of 19, mostly of small molecules on silicon and metals, lower against the gas than experiments do, and was off by 0.38 eV on average (76% of their mean size, or 3.7 decades in a rate at 250 °C), and rev-vdW-DF2 by 0.30 eV (59%). A second check judged r²SCAN+rVV10's mean errors by pass marks that we fixed beforehand. Its measurements are mostly of small molecules, and its desorptions mostly of weakly bound ones, near 200 K. The 55 free-energy barriers to desorption from metals were 22% off, mostly too high, which passes, but is no better than guessing one value for all (rev-vdW-DF2 was 30% off, mostly too low, and misses). Without Au and Ag r²SCAN+rVV10's error is 32%, which would miss. The 31 on bare oxides and graphite were 18% off, which passes (rev-vdW-DF2 was 29% off, and misses). The 20 prefactors of desorption were 1.5 decades off, mostly too high, which only just passes, but is no better than guessing one value for all. The 16 free-energy barriers to a first reaction on metals were 26% off, mostly too low, which misses (rev-vdW-DF2 was 26% off, mostly too low, and misses). The 14 free-energy barriers to a layer's decomposition on metals were 51% off, mostly too high, which misses, and is no better than guessing one value for all (rev-vdW-DF2 was 50% off, and misses). The worst was four times too high, in a perfect layer that left its fragments no free site, and 3 more layers gave no value. The 10 chances that a precursor reacts at a collision were 4.2 decades off, too high in 8, which misses, and is no better than guessing one value for all (rev-vdW-DF2 was 4.0 decades off, too high in 8, and misses). About half of those references are our estimates from the dose that saturates a face, whereas the calculation is for its best site. The 12 chances that H₂ or CH₄ reacts at a collision with a metal were 1.6 decades off, too high in 12, which passes (rev-vdW-DF2 was 1.0 decades off, too high in 10, and passes). The 43 full layers' densities were 27% off, which misses. On metals the outcome was right for 42 of 43 molecules that react on heating, and 18 of 27 that leave whole, which misses. Another 5 of its slowest cases hadn't ended. No rate was checked for a precursor of Mo, Ru or Hf, on a native oxide, or for any precursor on a layer. The SiOCH slab may not be in its lowest form. ", "definitions": "Energies are electronic ones, in eV, with no zero-point term. A binding energy, a top and a reaction energy count from the surface and the molecule apart, and are negative where they lie lower. A reaction's top is its highest saddle, or what stands in for one, and its products may lie higher still. Its barrier is that top above the whole molecule's bound state, as it's given. No barrier was searched between that state and the gas or a path's start, so the desorption barrier is taken as the binding's size. A reaction's values are those of the site where its path was followed, and its product may lie lower at another. A table of the fastest reaction's rates takes each method's own fastest at each temperature. But on a layer each reaction's way in from the gas was followed too, and gives the top where it's the harder step. A layer's loss counts from the intact layer, with any co-reactant apart. It's that of one of the better-held molecules, so a weaker one may go sooner, and the last ones later. A method that has no value for it is given r²SCAN+rVV10's in the fates. Those and the uptakes are a freshly dosed layer's, before any co-reactant. A star marks what is bound to the surface, and ·H a molecule or ligand that has taken up a hydrogen.", "rates": {"about": "Rates are by transition-state theory, from each named method's energies on r²SCAN+rVV10's structures, with a value for each temperature. The spread is the range of the methods' logarithms. rev-vdW-DF2 and optB88-vdW are close kin, so their agreement shows little. Gases are ideal, with their translation, rigid rotation, symmetry number and spin. Calculated vibrations are r²SCAN+rVV10's harmonic ones, of the whole molecule and of the surface's light atoms that it engages. A small imaginary one counts as real, and any under 50 cm⁻¹ is raised to that. Estimated vibrations come from a rule of ours, which turns a gas's rigid motions into soft vibrations and is fitted to calculated ones, so their prefactors are only typical ones. On 919 calculated states, most of them outside that fit, it misses the free energy's thermal part by 12% on average (about 13-fold in a rate at 280 °C), and by far more with bulky ligands, so it's shifted to match a like calculated state where there is one. For a bulky precursor that is bonded or reacting on an insulator's layer, that shift instead comes from fits of ours to how tightly its structure is held, made on about 4,000 calculated states. With each face left out in turn, they miss those states' thermal part by 5% on average (about threefold in a rate at 250 °C). They're less sure in the most crowded states, and at a top that is no saddle. Every site is taken to cover 0.2 nm², to match the calculated one, to ignore its neighbours and to trap each molecule that strikes it while it's empty. Desorption follows from that by detailed balance. “At once” marks a constant over kT/h, about 10¹³ s⁻¹, where this theory fails and no spread is given. A reaction's rate is how fast an unreacted site is converted for good, if that were its only reaction. A product can fall back until its by-product leaves, or until a further step uses it up, which is assumed to take a second. Only the time that a site spends unreacted is counted, so a rate can exceed that step's. A layer's group that leaves as a molecule counts as lost only once it's in the gas. The rate includes the wait for a molecule, so it can't exceed the collisions, and methods that all reach that limit may still differ on the barrier. Tunnelling, other conformers and a weakly bound molecule's free gliding are left out, so the spread isn't the whole error. These are single steps on an ideal face, and not rates of growth.", "celsius": [150, 250, 350], "pressures_Pa": {"precursor": 10, "inhibitor": 100, "co-reactant": 100}}, "surfaces": {"oxidised Mo": {"is": "amorphous MoO₃ with 4.1 OH per nm² (a model of molybdenum's native oxide)", "note": "This is one patch of 1.5 nm² of one glass, whose sites differ from each other and from other patches'. It has a hollow about 5 Å deep. All of its Mo is Mo(VI), where a real native oxide has lower oxides and the metal beneath it, which can take or give electrons.", "slab's_band_edges_from_the_vacuum_eV": {"r²SCAN+rVV10": {"highest_filled": -8.36, "lowest_empty": -6.07}, "HSE06-D3(BJ)": {"highest_filled": -9.15, "lowest_empty": -5.84}}}, "SiOCH": {"is": "methylated amorphous SiO₂ (a model of SiOCH), with 2.8 Si–CH₃ and 1.4 OH per nm²", "note": "This is one patch of 1.5 nm² of one glass, whose sites differ from each other and from other patches'. It has strained small rings, and hollows about 5 Å deep. Its methyls are all on top, where a real low-k film also has them inside, and often pores.", "slab's_band_edges_from_the_vacuum_eV": {"r²SCAN+rVV10": {"highest_filled": -7.73, "lowest_empty": -1.43}, "HSE06-D3(BJ)": {"highest_filled": -8.57, "lowest_empty": -1.24}}}}, "precursor_on_the_clean_surfaces": {"oxidised Mo": {"cell": "1.46 nm², 105 atoms before the gas, 1×1 k-points and 540 eV", "doubts": ["Some of these results are doubtful; see the notes after them."], "whole_molecule": {"shortest_distances_Å": {"its H to the face's Mo": 3.08}, "bader_charge_of_the_bound_molecule_e": 0.97, "binding_energy_eV": {"r²SCAN+rVV10": -1.49, "rev-vdW-DF2": -1.18, "optB88-vdW": -1.64, "HSE06-D3(BJ)": -1.62, "spread": "0.46 eV (31%)"}, "vibrations": "calculated", "desorption": {"log10_prefactor_per_second_at_250_C": 16.7, "log10_rate_constant_per_second": {"r²SCAN+rVV10": [0.5, 3.7, 5.7], "rev-vdW-DF2": [4.2, 6.6, 8.2], "optB88-vdW": [-1.2, 2.2, 4.5], "HSE06-D3(BJ)": [-1.1, 4.6]}}}, "fastest_reaction_by_r²SCAN+rVV10_at_250_C": {"equation": "O–H* + Ru(EtCp)₂ → O–Ru(EtCp)* + EtCpH", "sort": "exchange of its EtCp with the face's O–H", "lengths_at_its_top_Å": {"O–H, parting": 2.06, "H–C, forming": 1.11, "Ru–O, forming": 2.85}, "reaction_energy_with_the_by_product_in_the_gas_eV": {"r²SCAN+rVV10": 0.47, "rev-vdW-DF2": 0.59, "optB88-vdW": 0.31, "HSE06-D3(BJ)": 0.58, "spread": "0.28 eV (60%)"}, "desorption_barrier_of_the_by_product_eV": {"r²SCAN+rVV10": 1.32, "rev-vdW-DF2": 1.26, "optB88-vdW": 1.45, "HSE06-D3(BJ)": 1.18, "spread": "0.27 eV (20%)"}, "vibrations": "calculated", "log10_prefactor_per_second_at_250_C": 11.7}, "note_on_the_rates": "They take the molecule to wait as the bound ion, whose coverage isn't known. An empty site's rate, which is an upper limit, has a log10 of -0.9 at 250 °C in r²SCAN+rVV10.", "other_reactions": [{"equation": "Ru(EtCp)₂ → C₁₄H₁₇Ru* + H*, by C–H scission", "doubts": ["Some of these results are doubtful; see the notes after them."], "r²SCAN+rVV10": {"reaction_energy_eV": -1.27}, "notes_on_the_results": {"doubts": ["Another proposed path, which might be lower, came to nothing in DFT."]}}], "notes_on_the_results": {"doubts": ["In r²SCAN+rVV10 both the bound molecule and the face have gained spin, so an electron has probably moved between them, and the binding includes that.", "The bound molecule is an ion, with a Bader charge of +1.0 e and no bond to the face.", "D3's coefficients for Mo switch near these structures, by a step of about 0.18 eV for each such atom, so HSE06-D3(BJ)'s values are less sure.", "The program warned of the electronic state or energy of the bound molecule (changed order)."]}}, "SiOCH": {"cell": "1.45 nm², 109 atoms before the gas, 1×1 k-points and 540 eV", "whole_molecule": {"shortest_distances_Å": {"its C to the face's H": 2.1}, "bader_charge_of_the_bound_molecule_e": 0.03, "binding_energy_eV": {"r²SCAN+rVV10": -0.84, "rev-vdW-DF2": -0.77, "optB88-vdW": -1.1, "HSE06-D3(BJ)": -0.97, "ωB97M-V": -0.9, "spread": "0.33 eV (39%)"}, "vibrations": "calculated", "desorption": {"log10_prefactor_per_second_at_250_C": 17.3, "log10_rate_constant_per_second": {"r²SCAN+rVV10": [8.6, 10.3, 11.4], "rev-vdW-DF2": [9.3, 10.9, 11.9], "optB88-vdW": [5.5, 7.8, 9.3], "HSE06-D3(BJ)": [7.0, 9.0, 10.3], "ωB97M-V": [7.8, 9.6, 10.8], "spread": [3.8, 3.1, 2.6]}}}, "fastest_reaction_by_r²SCAN+rVV10_at_250_C": {"equation": "O–H* + Ru(EtCp)₂ → O–Ru(EtCp)* + EtCpH", "doubts": ["Some of these results are doubtful; see the notes after them."], "sort": "exchange of its EtCp with the face's O–H", "lengths_at_its_top_Å": {"O–H, parting": 1.24, "H–C, forming": 1.35, "Ru–O, forming": 2.17}, "reaction_energy_with_the_by_product_in_the_gas_eV": {"r²SCAN+rVV10": 1.98, "rev-vdW-DF2": 1.89, "optB88-vdW": 1.57, "HSE06-D3(BJ)": 1.96, "ωB97M-V": 2.02, "spread": "0.45 eV (23%)"}, "desorption_barrier_of_the_by_product_eV": {"r²SCAN+rVV10": 1.73, "rev-vdW-DF2": 1.62, "optB88-vdW": 1.71, "HSE06-D3(BJ)": 1.57, "ωB97M-V": 1.57, "spread": "0.16 eV (9%)"}, "vibrations": "calculated", "log10_prefactor_per_second_at_250_C": 12.2, "notes_on_the_results": {"doubts": ["A stretch of its way has no located saddle, and a higher one may lie there."]}}}}, "inhibitor_layers": {"oxidised Mo": {"form": "a layer of C₆H₁₁ from hexyne, held by C–O bonds, in place of some of the face's H (hexyne + H* → C₆H₁₁*)", "doubts": ["Some of these results are doubtful; see the notes after them."], "molecules_in_the_cell": 4, "molecules_per_nm2": 2.7, "height_Å": 3.5, "bonds_to_the_face": {"C–O": {"for_each_molecule": 1.0, "mean_Å": 1.37}}, "share_of_the_face_hidden_from_above": 0.85, "widest_opening_from_above_Å": 2.0, "widest_opening_with_one_missing_Å": 3.8, "face's_protons_left_in_the_cell": {"O–H": 2}, "energy_of_adding_the_first_eV": {"r²SCAN+rVV10": -1.92, "rev-vdW-DF2": -1.86, "optB88-vdW": -2.07, "HSE06-D3(BJ)": -1.84, "spread": "0.23 eV (12%)"}, "loss_by_heat": {"equation": "C₆H₁₁O* + H* → C₆H₁₂O", "doubts": ["The C₆H₁₂O that leaves is the enol. The ketone wasn't searched, and may leave sooner.", "Some of these results are doubtful; see the notes after them."], "note": "In r²SCAN+rVV10 its top is crossed far faster than this, and the rate is set by the escape of what leaves.", "reaction_energy_with_the_by_product_adsorbed_eV": {"r²SCAN+rVV10": 0.85, "rev-vdW-DF2": 0.8, "optB88-vdW": 0.81, "HSE06-D3(BJ)": 0.87, "spread": "0.07 eV (8%)"}, "reaction_energy_with_the_by_product_in_the_gas_eV": {"r²SCAN+rVV10": 2.72, "rev-vdW-DF2": 2.47, "optB88-vdW": 2.89, "HSE06-D3(BJ)": 2.52, "spread": "0.42 eV (15%)"}, "vibrations": "calculated", "log10_rate_per_molecule_per_second": {"r²SCAN+rVV10": [-12.3, -6.3, -2.3], "rev-vdW-DF2": [-9.4, -3.9, -0.3], "optB88-vdW": [-14.3, -8.0, -3.7], "HSE06-D3(BJ)": [-10.0, -4.4, -0.7], "spread": [4.9, 4.1, 3.4]}, "notes_on_the_results": {"doubts": ["D3's coefficients for Mo switch near these structures, by a step of about 0.17 eV for each such atom, so HSE06-D3(BJ)'s values are less sure.", "The step C₆H₁₁O* + H* → C₆H₁₂O uses up a cell's 2 remaining acidic H, so by itself it can take at most 2 of its 4 molecules, and only thins the layer.", "The layer is crowded, in that its weakest molecule gains 0.3 eV less than a lone one in r²SCAN+rVV10. Any one molecule's loss can relieve that, so a fast loss may only thin the layer."]}}, "loss_by_H₂": {"equation": "C₆H₁₁* + H₂ → C₆H₁₂ + H*", "doubts": ["The C₆H₁₂O that leaves is the enol. The ketone wasn't searched, and may leave sooner.", "Some of these results are doubtful; see the notes after them."], "reaction_energy_with_the_by_product_in_the_gas_eV": {"r²SCAN+rVV10": -0.11, "rev-vdW-DF2": -0.05, "optB88-vdW": 0.18, "HSE06-D3(BJ)": -0.22, "spread": "0.40 eV (364%)"}, "vibrations": "calculated", "log10_rate_per_molecule_per_second": {"r²SCAN+rVV10": [-15.6, -11.8, -9.2], "rev-vdW-DF2": [-15.9, -12.0, -9.3], "optB88-vdW": [-14.8, -11.1, -8.6], "HSE06-D3(BJ)": [-15.6, -11.7, -9.1], "spread": [1.1, 0.9, 0.7]}, "notes_on_the_results": {"doubts": ["D3's coefficients for Mo switch near these structures, by a step of about 0.17 eV for each such atom, so HSE06-D3(BJ)'s values are less sure.", "The layer is crowded, in that its weakest molecule gains 0.3 eV less than a lone one in r²SCAN+rVV10. Any one molecule's loss can relieve that, so a fast loss may only thin the layer."]}}, "notes_on_the_results": {"doubts": ["D3's coefficients for Mo switch near these structures, by a step of about 0.18 eV for each such atom, so HSE06-D3(BJ)'s values are less sure."]}}, "SiOCH": {"no_layer": "No layer was built, since by r²SCAN+rVV10 the whole molecule leaves within a second even at 100 °C, and no reaction that was found would leave a lasting product within an hour at 1 kPa and up to 400 °C."}}, "precursor_on_a_full_layer": {"oxidised Mo": {"note": "These take the layer as given, though r²SCAN+rVV10 doesn't show it to stay at 150 °C.", "cell": "1.46 nm², with 169 atoms in the slab and its layer, 1×1 k-points and a cutoff of 540 eV", "doubts": ["Some of these results are doubtful; see the notes after them."], "not_searched": ["The products of an attack across the C–O bond that anchors the inhibitor didn't keep their bonds as DFT relaxed them."], "whole_molecule": {"shortest_distances_Å": {"its Ru to an inhibitor's H": 3.08}, "height_of_its_Ru_above_the_undisturbed_layer's_highest_heavy_atom_Å": 0.7, "bader_charge_of_the_bound_molecule_e": 0.02, "binding_energy_eV": {"r²SCAN+rVV10": -0.68, "rev-vdW-DF2": -0.59, "optB88-vdW": -0.93, "HSE06-D3(BJ)": -0.68, "spread": "0.34 eV (50%)"}, "vibrations": "estimated", "desorption": {"log10_prefactor_per_second_at_250_C": 18.2, "log10_rate_constant_per_second": {"r²SCAN+rVV10": [11.4, 12.8, "at once"], "rev-vdW-DF2": [12.5, "at once", "at once"], "optB88-vdW": [8.5, 10.4, 11.6], "HSE06-D3(BJ)": [11.4, 12.7, "at once"], "spread": [4.0, null, null]}}}, "fastest_reaction_by_r²SCAN+rVV10_at_250_C": {"equation": "Ru(EtCp)₂ → C₁₄H₁₇Ru* + H*, by C–H scission", "doubts": ["Some of these results are doubtful; see the notes after them."], "sort": "scission of one of its C–H bonds", "reaction_energy_eV": {"r²SCAN+rVV10": -0.19, "rev-vdW-DF2": 0.12, "optB88-vdW": -0.18, "HSE06-D3(BJ)": -0.3, "spread": "0.42 eV (221%)"}, "vibrations": "estimated", "notes_on_the_results": {"doubts": ["Its energy rises all the way to its products, with no transition state. By r²SCAN+rVV10 at 250 °C its product mostly falls back, so its rate rests on the assumed further step, and would be higher if that is quicker.", "Other bonds changed too, or an inhibitor was pushed up, and the energies include that."]}}, "notes_on_the_results": {"doubts": ["D3's coefficients for Mo switch near these structures, by a step of about 0.17 eV for each such atom, so HSE06-D3(BJ)'s values are less sure."]}}}, "precursor_on_a_layer_with_one_molecule_missing": {"oxidised Mo": {"note": "These take the layer as given, though r²SCAN+rVV10 doesn't show it to stay at 150 °C.", "cell": "1.46 nm², with 153 atoms in the slab and its layer, 1×1 k-points and a cutoff of 540 eV", "doubts": ["Some of these results are doubtful; see the notes after them."], "whole_molecule": {"shortest_distances_Å": {"its H to an inhibitor's H": 2.16}, "height_of_its_Ru_above_the_undisturbed_layer's_highest_heavy_atom_Å": 2.3, "bader_charge_of_the_bound_molecule_e": 0.05, "binding_energy_eV": {"r²SCAN+rVV10": -0.8, "rev-vdW-DF2": -0.73, "optB88-vdW": -1.1, "HSE06-D3(BJ)": -0.84, "spread": "0.37 eV (46%)"}, "vibrations": "estimated", "desorption": {"log10_prefactor_per_second_at_250_C": 18.2, "log10_rate_constant_per_second": {"r²SCAN+rVV10": [10.0, 11.6, 12.7], "rev-vdW-DF2": [10.9, 12.3, "at once"], "optB88-vdW": [6.5, 8.8, 10.3], "HSE06-D3(BJ)": [9.5, 11.2, 12.3], "spread": [4.4, 3.5, null]}}}, "other_reactions": [{"equation": "O–H* + Ru(EtCp)₂ → O–Ru(EtCp)* + EtCpH", "doubts": ["Some of these results are doubtful; see the notes after them."], "r²SCAN+rVV10": {"reaction_energy_with_the_by_product_in_the_gas_eV": 1.68}, "notes_on_the_results": {"doubts": ["Its saddle wasn't followed down to the reactants and the products."]}}, {"equation": "O–[C₆H₁₁]* + Ru(EtCp)₂ → O–Ru(EtCp)* + [C₆H₁₁]EtCp, where the inhibitor's group is in square brackets", "doubts": ["Some of these results are doubtful; see the notes after them."], "r²SCAN+rVV10": {"reaction_energy_with_the_by_product_in_the_gas_eV": 0.77}, "notes_on_the_results": {"doubts": ["Other bonds changed too, or an inhibitor was pushed up, and the energies include that."]}}], "notes_on_the_results": {"doubts": ["D3's coefficients for Mo switch near these structures, by a step of about 0.18 eV for each such atom, so HSE06-D3(BJ)'s values are less sure."]}}}, "comparison": {"about": "These are calculated steps on ideal slabs, and no forecast of whether or where a film grows, even where the methods agree. A rule that we built on such steps called 22 of 50 published cases of selective deposition rightly (44%), where always saying “no selectivity” gets 25. What follows comes from the same states as the rates above. The precursor's uptake is how often an empty site gains it for at least a second. Where the bound molecule stays that long, every collision is assumed to count, less any that a calculated saddle before that state turns back. Otherwise it's the collisions times the chance of its likeliest reaction that leaves its central atom there. It has a range where a product can fall back or carry that atom off, or where the whole molecule, if it ignored its neighbours, would fill most sites but leaves within a second, as the further step that uses that state up takes a second or no time. Where r²SCAN+rVV10 has a by-product leave within that second, its calculated exit is the further step, and gives no range. By our own criterion the inhibitor stays where a lone molecule takes the layer's form within 100 s at 100 Pa, and then can't return to the gas within a second. A form that loses an H to a metal, or an acidic one to a bare metallic nitride's N or a metal's adsorbed O (whose hop to the metal is assumed), stays instead unless it's over 0.2 eV uphill in free energy, with that H adsorbed or gone as H₂ at 0.1 Pa, and always where we lack the H's energy. The layer is then taken to be complete, unless heat removes one of its molecules, or takes one over the top of a scission on a metal (other than a β hydrogen's), within a second, which may only thin it, and the precursor then has no rate. Nor has it where a form that wouldn't last crosses such a top, or loses one of two fragments other than H, sooner than it returns to the gas. Otherwise, where no form stays the surface is taken to be clean, though a few molecules may still break there, and where only another form does, whose layer wasn't calculated, the precursor has no rate. A layer is full by our own cut-off on what a further molecule gains, and a missing molecule's site is as it was before the inhibitor came. Further bonds, cross-links and reactions of a molecule's leftover ligands are left out, and only a few sorts of loss were searched. A form that has given off a by-product is assumed not to return, though on a hydroxylated oxide it might, by taking a neighbouring OH's proton.", "the_inhibitor's_fate": {"oxidised Mo": {"rev-vdW-DF2": ["reacts too slowly to stay", "reacts too slowly to stay", "has no known fate (its layer's energies and a lone molecule's disagree)"], "optB88-vdW": ["stays", "stays", "stays"]}, "SiOCH": {"r²SCAN+rVV10": ["reacts too slowly to stay", "reacts too slowly to stay", "reacts too slowly to stay"], "rev-vdW-DF2": ["reacts too slowly to stay", "reacts too slowly to stay", "reacts too slowly to stay"], "optB88-vdW": ["reacts too slowly to stay", "reacts too slowly to stay", "reacts too slowly to stay"], "HSE06-D3(BJ)": ["reacts too slowly to stay", "reacts too slowly to stay", "reacts too slowly to stay"], "ωB97M-V": ["reacts too slowly to stay", "reacts too slowly to stay", "reacts too slowly to stay"]}}, "log10_of_the_precursor's_uptake_on_oxidised Mo_over_that_on_SiOCH": {"without the inhibitor": {"r²SCAN+rVV10": ["13.5 to 22.8", "13.6 to 18.6", 10.7], "rev-vdW-DF2": ["12.2 to 22.0", 11.4, 8.9], "optB88-vdW": ["14.4 to 18.1", "11.8 to 14.7", 9.2], "HSE06-D3(BJ)": ["19.5 to 22.8", "13.1 to 18.4", 10.6], "spread": [7.3, 7.2, 1.8]}}, "at_250_C": {"the inhibitor": "By r²SCAN+rVV10, on oxidised Mo the inhibitor stays, and on SiOCH it reacts too slowly to stay. By rev-vdW-DF2 and HSE06-D3(BJ), on oxidised Mo it reacts too slowly to stay.", "without the inhibitor": "By r²SCAN+rVV10, on oxidised Mo the precursor is taken up by reacting (O–H* + Ru(EtCp)₂ → O–Ru(EtCp)* + EtCpH), at about 10^-1 s⁻¹, or at about 10^4 s⁻¹ if the whole molecule, which is held as an ion, perhaps only one to a cell, but leaves within a second, is used up at once. On SiOCH the precursor is taken up by reacting (O–H* + Ru(EtCp)₂ → O–Ru(EtCp)* + EtCpH), at under 10^-10 s⁻¹. On SiOCH part of that reaction's way has no calculated top, so the rate may be too high. Its calculated uptake is at least tenfold faster on oxidised Mo by all 4 methods."}}, "run_times": {"about": "Measured hours of all the calculations that this pair draws on, most of which other records share. A card is a GPU.", "programs": ["dft", "dft", "PET-MAD-S 1.6.0", "simple-dftd3 1.7"], "r²SCAN+rVV10": {"core_hours": 2541.47, "card_hours": 1.58}, "rev-vdW-DF2": {"core_hours": 68.47}, "optB88-vdW": {"core_hours": 68.63}, "HSE06-D3(BJ)": {"core_hours": 334.21, "card_hours": 0.13}, "ωB97M-V": {"core_hours": 0.42, "card_hours": 0.14}, "searches, and other runs": {"core_hours": 677.51, "card_hours": 0.34}}}